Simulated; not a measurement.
{"formula": "AgInSn2", "space_group": "R3m", "property": "Bader charges", "method": {"name": "r²SCAN, with Bader's analysis of the density", "program": "our DFT code", "known_error": "In our tests on over 100 crystals, our DFT code's and VASP's mean charges of an element differed by 0.01 e in the median, and by about 0.3 e at most, in perchlorates, where our DFT code's match a calculation with all the electrons."}, "notes": ["Sites are numbered by element in the order of the structure's list, and are given only where an element's atoms differ by 0.05 e or more.", "A Bader charge is not an oxidation state: in a salt it's usually smaller, and in an alloy it also counts how the atoms share the space.", "Our own script averages the atoms' charges, and gives any maximum of the density on a bond between two like atoms of a non-metal or metalloid to those atoms.", "Electrons between the atoms, as in an electride, count as an atom's unless the density has a maximum there.", "The values leave out spin–orbit coupling.", "The remaining notes are on the crystal's structure and ground state.", "r²SCAN puts grey tin, the reference for Sn, about 0.1 eV per atom too far below white tin, the metal (against the real difference in Mehl et al., arXiv:2010.07168). So a metal's formation energy can be about 0.1 eV too high for each Sn atom, as our fit to measured intermetallics also finds, with a wide scatter. That changes its energy above the hull only where elemental Sn is a competing phase."], "values": {"mean_charges_e": {"Ag": -0.32, "In": 0.19, "Sn": 0.07}, "charges_of_unlike_sites_e": {"Sn1": 0.1, "Sn2": 0.03}, "mean_basin_volumes_Å3": {"Ag": 22.2, "In": 26.6, "Sn": 27.8}}, "structure": {"cell": {"a": 4.514, "c": 17.756}, "sites": [["Ag", "3a", 0, 0, 0], ["In", "3a", 0, 0, 0.167], ["Sn", "3a", 0, 0, 0.4044], ["Sn", "3a", 0, 0, 0.5915]], "relaxed_in": "r²SCAN", "starting_structure": "a calculated one from the Alexandria database"}, "ground_state": {"method": "r²SCAN", "program": "our DFT code", "energy_above_hull_meV_per_atom": 149, "magnetic_order": "none"}, "run_times": {"this_property": ["Our DFT code, r²SCAN single point with Bader charges (4 atoms, 2,646 k-points): 65 s on 4 vCPUs (Intel Xeon)."]}}